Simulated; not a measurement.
{"formula": "Hg2MoO4", "space_group": "C2/c", "property": "phonon spectrum", "method": {"name": "harmonic phonons by finite displacements in r²SCAN+rVV10", "program": "The DFT code for the forces and phonopy 4.13 for the interpolation, with our own scripts for the force constants and sums", "known_error": "In our tests of r²SCAN on insulators without moments, the highest optical frequency at Γ, without any longitudinal shift, was typically 1.3% from the measured one (91 crystals) and the entropy at 298 K 1.2% (62), with nine in ten within about 6 and 4%, but one soft polar mode was 30% too low."}, "notes": ["The force constants are from frozen waves at 6 distinct wavevectors, on a superlattice that is at least 9 Å across.", "The LO–TO splitting is from Born charges and ε∞ found by perturbation theory with r²SCAN.", "The optical frequencies at Γ are without the shift of the longitudinal modes.", "On a superlattice under 10 Å across the displacements may be off by 5% or more, since it has few of the long waves on which they rest.", "The sums over the modes are given whether or not the crystal survives to each temperature, and leave out anharmonicity and thermal expansion.", "An instability between the calculated wavevectors could be missed, as could a weak one to a uniform strain.", "The Debye temperature is that of a Debye spectrum with the same mean frequency, and can lie far from the usual one, which rests on the sound waves.", "The dispersion's lines are in the reciprocal axes of the conventional cell, and run from Γ up to the wave that doubles the primitive cell. A point with * is interpolated, which is least sure for the lowest branches, and can make a real mode imaginary. At ζ = 0 the longitudinal modes have their shift for that direction. On a superlattice under 10 Å across, a low mode with * can be off by half or more, as one was in our test of HfVGe.", "Wavevectors q are in the reciprocal axes of the conventional cell. After ≡ comes the shortest equivalent one.", "The values leave out spin–orbit coupling.", "The remaining notes are on the crystal's structure and ground state.", "The gap in r²SCAN+rVV10 is typically 20 to 30% too narrow, by our tests."], "values": {"has_imaginary_modes": false, "highest_frequency_cm-1": 904, "optical_frequencies_at_gamma_cm-1": [47, 48, 53, 55, 56, 65, 68, 81, 82, 115, 129, 167, 169, 173, 178, 188, 199, 207, 210, 268, 273, 289, 294, 332, 356, 360, 364, 370, 415, 446, 479, 583, 662, 686, 691, 796, 817, 870, 891], "highest_longitudinal_frequency_at_gamma_cm-1": 900, "frequencies_at_zone_boundary_cm-1": {"q = (1, 0, 0) ≡ (0, 1, 0)": [17, 30, 33, 48, 53, 54, 59, 61, 66, 68, 80, 94, 113, 146, 150, 152, 175, 182, 183, 194, 209, 218, 264, 274, 287, 295, 318, 361, 366, 374, 381, 433, 451, 481, 579, 660, 696, 713, 797, 831, 882, 904], "q = (1/2, 1/2, 0)": [28, 34, 37, 45, 54, 54, 58, 58, 76, 86, 97, 97, 105, 119, 147, 162, 166, 185, 195, 197, 202, 210, 276, 276, 290, 298, 328, 358, 361, 363, 387, 407, 448, 481, 626, 671, 690, 700, 812, 842, 888, 893], "q = (0, 0, 1/2)": [31, 31, 45, 45, 56, 56, 58, 58, 64, 64, 102, 102, 126, 126, 171, 171, 187, 187, 199, 199, 210, 210, 269, 269, 288, 288, 333, 333, 376, 376, 394, 394, 471, 471, 627, 627, 718, 718, 811, 811, 880, 880], "q = (1/2, 1/2, 1/2)": [34, 43, 44, 50, 53, 55, 59, 66, 72, 76, 94, 102, 128, 132, 169, 169, 175, 188, 191, 194, 209, 218, 268, 268, 290, 298, 324, 334, 370, 371, 388, 393, 473, 475, 640, 648, 695, 705, 812, 835, 882, 886], "q = (1, 0, 1/2)": [36, 36, 45, 45, 50, 50, 64, 64, 65, 65, 93, 93, 125, 125, 170, 170, 186, 186, 199, 199, 210, 210, 265, 265, 293, 293, 330, 330, 372, 372, 396, 396, 478, 478, 622, 622, 715, 715, 818, 818, 885, 885]}, "dispersion_cm-1": {"(ζ, 0, 0)": {"ζ = 0": [0, 0, 0, 47, 48, 53, 55, 56, 65, 68, 81, 88, 115, 137, 167, 169, 178, 178, 188, 199, 207, 210, 273, 276, 289, 294, 332, 356, 360, 364, 388, 415, 446, 479, 646, 662, 686, 691, 817, 863, 870, 891], "ζ = 1/2*": [26, 28, 41, 48, 53, 54, 57, 61, 75, 86, 97, 98, 110, 118, 152, 156, 165, 184, 195, 199, 200, 211, 275, 276, 289, 301, 325, 359, 360, 365, 388, 405, 449, 481, 631, 670, 691, 698, 812, 851, 876, 896], "ζ = 1": [17, 30, 33, 48, 53, 54, 59, 61, 66, 68, 80, 94, 113, 146, 150, 152, 175, 182, 183, 194, 209, 218, 264, 274, 287, 295, 318, 361, 366, 374, 381, 433, 451, 481, 579, 660, 696, 713, 797, 831, 882, 904]}, "(0, ζ, 0)": {"ζ = 0": [0, 0, 0, 47, 48, 53, 55, 57, 65, 68, 82, 103, 115, 129, 167, 169, 173, 180, 188, 201, 207, 210, 268, 273, 289, 294, 332, 358, 360, 370, 378, 433, 446, 479, 583, 662, 686, 730, 796, 817, 891, 900], "ζ = 1/2*": [17, 19, 37, 39, 48, 57, 58, 59, 61, 67, 84, 97, 109, 138, 159, 160, 175, 180, 186, 201, 205, 215, 266, 274, 290, 291, 325, 359, 363, 376, 376, 433, 449, 480, 581, 661, 688, 725, 795, 826, 886, 903], "ζ = 1": [17, 30, 33, 48, 53, 54, 59, 61, 66, 68, 80, 94, 113, 146, 150, 152, 175, 182, 183, 194, 209, 218, 264, 274, 287, 295, 318, 361, 366, 374, 381, 433, 451, 481, 579, 660, 696, 713, 797, 831, 882, 904]}, "(0, 0, ζ)": {"ζ = 0": [0, 0, 0, 47, 49, 53, 55, 56, 65, 68, 81, 84, 115, 146, 167, 169, 177, 178, 188, 199, 207, 210, 273, 275, 289, 294, 332, 356, 360, 364, 375, 415, 446, 479, 662, 686, 691, 742, 809, 817, 870, 891], "ζ = 1/4*": [27, 28, 46, 47, 53, 53, 57, 61, 77, 81, 88, 101, 113, 127, 162, 168, 170, 181, 190, 193, 198, 219, 267, 283, 291, 308, 314, 349, 365, 372, 381, 395, 457, 480, 656, 658, 693, 736, 806, 819, 873, 887], "ζ = 1/2": [31, 31, 45, 45, 56, 56, 58, 58, 64, 64, 102, 102, 126, 126, 171, 171, 187, 187, 199, 199, 210, 210, 269, 269, 288, 288, 333, 333, 376, 376, 394, 394, 471, 471, 627, 627, 718, 718, 811, 811, 880, 880]}}, "density_of_states": {"bin_width_cm-1": 50, "percent_of_modes": [10, 17, 7, 13, 6, 8, 5, 9, 2, 4, 0, 0, 3, 3, 3, 0, 4, 5, 0]}, "mean_frequency_cm-1": 305, "mean_frequency_by_element_cm-1": {"Hg": 83, "Mo": 277, "O": 424}, "debye_temperature_of_the_mean_frequency_K": 586, "widest_gap_cm-1": 96, "branch_groups": [{"branches": 22, "range_cm-1": [0, 224], "kinetic_energy_percent": {"Hg": 54, "O": 30, "Mo": 16}}, {"branches": 10, "range_cm-1": [264, 433], "kinetic_energy_percent": {"O": 83, "Mo": 15}}, {"branches": 2, "range_cm-1": [446, 483], "kinetic_energy_percent": {"O": 95}}, {"branches": 4, "range_cm-1": [579, 750], "kinetic_energy_percent": {"O": 90}}, {"branches": 4, "range_cm-1": [795, 904], "kinetic_energy_percent": {"O": 87, "Mo": 13}}], "zero_point_energy_meV_per_atom": 56.8, "vibrational_free_energy_meV_per_atom": {"50 K": 56, "100 K": 52, "200 K": 34, "298 K": 9, "600 K": -107, "1000 K": -316}, "vibrational_entropy_J_per_K_mol_atoms": {"50 K": 5.0, "100 K": 11.3, "200 K": 21.3, "298 K": 28.7, "600 K": 44.0, "1000 K": 56.1}, "isochoric_heat_capacity_J_per_K_mol_atoms": {"50 K": 6.8, "100 K": 11.6, "200 K": 17.1, "298 K": 20.0, "600 K": 23.3, "1000 K": 24.3}, "isochoric_specific_heat_at_298_K_J_per_g_K": 0.249, "mean_on_site_force_constant_N_per_m": {"Hg": 130, "Mo": 730, "O": 226}, "rms_displacement_along_one_axis_at_298_K_Å": {"Hg": 0.125, "Mo": 0.093, "O": 0.12}, "rms_displacement_along_one_axis_at_0_K_Å": {"Hg": 0.039, "Mo": 0.035, "O": 0.062}, "rms_displacement_by_axis_at_298_K_Å": {"Hg": {"a": 0.125, "b": 0.136, "c": 0.138}, "Mo": {"a": 0.105, "b": 0.09, "c": 0.096}, "O": {"a": 0.125, "b": 0.116, "c": 0.128}}}, "structure": {"cell": {"a": 8.694, "b": 11.555, "c": 4.885, "beta": 114.48}, "sites": [["Hg", "8f", 0.1403, 0.1075, 0.4822], ["Mo", "4e", 0, 0.6016, 0.25], ["O", "8f", 0.1345, 0.451, 0.1444], ["O", "8f", 0.1433, 0.305, 0.6983]], "relaxed_in": "r²SCAN+rVV10", "starting_structure": "a calculated one from the Materials Project"}, "ground_state": {"method": "r²SCAN+rVV10", "program": "dft", "energy_above_hull_meV_per_atom": 0, "magnetic_order": "none"}, "notes_on_the_results": {"notes": ["The zone's boundary is listed only where a wave doubles the cell. The softest mode there has 72% of its kinetic energy on Hg, 16% on Mo and 11% on O, and moves the atoms mostly along a."]}, "run_times": {"this_property": ["r²SCAN+rVV10 single point, 101 runs: from 7 s (14 atoms, 128 k-points) to 77 s (28 atoms, 64 k-points) on 16 vCPUs, summing to 36 min.", "r²SCAN DFPT permittivity and Born charges with their ground state (14 atoms, 72 k-points, further k-points of its own for the field's response): 43 s on 16 vCPUs (AMD EPYC).", "phonopy, phonon spectrum and thermal properties from given force constants (14 atoms): 4 s on 4 vCPUs (AMD EPYC).", "phonopy, phonon density of states from given force constants (14 atoms): 2 s on 4 vCPUs (AMD EPYC).", "phonopy, phonon dispersion from given force constants (14 atoms): 2 s on 4 vCPUs (AMD EPYC).", "Together these used 9.7 vCPU-hours."]}}